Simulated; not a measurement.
{"formula": "KSr2TaO5", "space_group": "Immm", "property": "band gap", "method": {"name": "HSE06, without phonons or spin–orbit coupling, but for the values that name the coupling", "program": "dft"}, "notes": ["HSE06's band edges were sought on its k-mesh, at points where the ground state's bands lie at or near their edges, and where its own levels pointed to a narrower gap. So a place that symmetry doesn't fix is usually taken from those bands, and is only rough.", "The change that spin–orbit coupling makes to the gap is from HSE06 made self-consistent with it.", "Coordinates of k are in the reciprocal axes of the conventional cell."], "values": {"band_gap_eV": 4.92, "gap_type": "indirect", "valence_top_at": "near k = (0.17, 0, 1)", "conduction_bottom_at": "Γ", "least_direct_gap_eV": 4.98, "least_direct_gap_at": "Γ", "band_gap_with_spin_orbit_eV": 4.85, "least_direct_gap_with_spin_orbit_eV": 4.91}, "structure": {"cell": {"a": 3.993, "b": 6.188, "c": 11.526}, "sites": [["K", "2a", 0, 0, 0], ["Sr", "4j", 0.5, 0, 0.2766], ["Ta", "2c", 0.5, 0.5, 0], ["O", "2d", 0.5, 0, 0.5], ["O", "8l", 0, 0.2179, 0.3721]], "relaxed_in": "r²SCAN", "starting_structure": "a calculated one from the Alexandria database"}, "ground_state": {"method": "r²SCAN", "program": "dft", "energy_above_hull_meV_per_atom": 4, "band_gap_eV": 3.91, "band_gap_with_spin_orbit_eV": 3.81, "magnetic_order": "none"}, "notes_on_the_results": {"on_the_method": {"known_error": "In our tests on 35 oxides of early transition metals to which it gave over 4 eV, HSE06's gap was always wider than the measured one, mostly an edge of absorption, by 1.0 eV on average."}}, "run_times": {"this_property": ["HSE06 single point with band energies, 2 runs (9 atoms): 6 s (36 k-points, bands at 1 k-point) and 11 s (45 k-points, bands at 6 k-points) on 16 vCPUs (Intel Xeon 6975P-C).", "HSE06+SOC single point with band energies (9 atoms, 36 k-points, bands at 1 k-point): 23 s on 16 vCPUs (Intel Xeon 6975P-C).", "Together these used 11 vCPU-minutes."]}}